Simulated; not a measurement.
{"formula": "U2Mo3Ge4", "space_group": "P2_1/c", "property": "plasma frequency and Fermi velocity", "method": {"name": "r²SCAN", "program": "The DFT code and BoltzTraP2 26.3.1", "known_error": "In our tests on 28 metals, its plasma frequencies missed the measured ones by 13% in the median and were mostly too high, most of all in the magnets Fe and FeSn, at 1.7 and 2.6 times the measured."}, "notes": ["BoltzTraP2 interpolated the bands from 490 irreducible k-points. The sums over the Fermi surface are at 300 K, without spin–orbit coupling. The plasma frequency is Drude's, unscreened. All electrons are taken to have one mean free path λ, which isn't calculated. Correlations that make electrons heavier are left out.", "In reality an actinide's 5f bands are much changed by spin–orbit coupling and by correlation, which are left out, so these figures are only a rough guide wherever those bands reach the Fermi level.", "These are the figures of the magnetic order that is given, and can change much with that order.", "The remaining notes are on the crystal's structure and ground state.", "A partly filled 5f shell has several states in r²SCAN, and a calculation can end in one that is up to 0.1 eV per atom above the lowest, with another gap and another ranking of the magnetic orders. In our tests, r²SCAN's volumes for metals with moments on uranium ran from 4% too small to 7% too large.", "DFT can miss strong correlation in the 5f bands of uranium, so the real states at the Fermi level may be quite different.", "r²SCAN can give a metal moments that are too large, or that the real one lacks, and can choose the wrong order."], "caution": "The crystal's structure or ground state is in some doubt; see the notes after the results.", "structure": {"cell": {"a": 7.059, "b": 7.043, "c": 6.917, "beta": 109.65}, "sites": [["U", "4e", 0.3111, 0.1663, 0.4481], ["Mo", "2a", 0, 0, 0], ["Mo", "4e", 0.2554, 0.6551, 0.2452], ["Ge", "4e", 0.0067, 0.6408, 0.8644], ["Ge", "4e", 0.4034, 0.5479, 0.634]], "relaxed_in": "r²SCAN", "starting_structure": "a calculated one from the Materials Project"}, "values": {"plasma_frequency_eV": 1.84, "rms_fermi_velocity_1e5_m_per_s": 1.78, "resistivity_times_mean_free_path_1e-16_ohm_m2": 28.7, "lowest_plasma_frequency_eV": 1.69, "highest_plasma_frequency_eV": 2.01, "resistivity_times_mean_free_path_along_best_axis_1e-16_ohm_m2": 25.1, "resistivity_times_mean_free_path_along_worst_axis_1e-16_ohm_m2": 33.4, "spin_polarisation_of_current_percent": -15}, "ground_state": {"method": "r²SCAN", "program": "dft", "energy_above_hull_meV_per_atom": 4, "magnetic_order": "ferromagnetic"}, "notes_on_the_results": {"notes": ["The plasma frequency is 2.01 eV at 4° from the normal to the ab plane, 1.80 along b and 1.69 at 4° from a, with a root mean square of 1.84.", "The resistivity times λ is 25.1 × 10⁻¹⁶ Ω m² at 5° from the normal to the ab plane, 29.0 along b and 33.4 at 5° from a, with a harmonic mean of 28.7.", "The mean plasma frequency is 1.20 eV for the majority spin and 1.40 eV for the minority spin, which add in squares. In these sums the two spins have 0.44 and 0.30 states per eV and atom, with root-mean-square velocities of 1.50 and 2.12 × 10⁵ m/s. With one relaxation time, the current's spin polarisation is 15%, in favour of the minority spin.", "The remaining notes are on the crystal's structure and ground state.", "The ground state's moments on uranium are the spins alone, without the orbital moments that spin–orbit coupling brings. The real moments on uranium, and their order, may be quite different, and in many such metals they vanish."]}, "run_times": {"this_property": ["r²SCAN single point with band energies, 6 runs (18 atoms, 288 k-points, spin-polarised): from 65 s (bands at 75 k-points) to 2.3 min (bands at 320 k-points) on 16 vCPUs (AMD EPYC), summing to 11 min.", "BoltzTraP2, band interpolation and Boltzmann transport, 3 runs (18 atoms): from 5 s (21 bands, 75 irreducible k-points) to 5 s (22 bands, 490 irreducible k-points) on 4 vCPUs (AMD EPYC), summing to 15 s.", "Together these used 2.9 vCPU-hours."]}}